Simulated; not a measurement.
{"formula": "CuSbS2", "space_group": "Pnma", "property": "the gap in a hybrid made for molecules, with unscreened exchange at long range", "method": {"name": "a long-range corrected hybrid, starting from the crystal as relaxed in r²SCAN+rVV10", "program": "dft", "settings": {"hybrid": "CAM-B3LYP"}, "run_in": "CAM-B3LYP", "as_run": ["The DFT code calculated the crystal as relaxed in r²SCAN+rVV10, with no atom moved, in CAM-B3LYP, which has 19% exact exchange at short range and 65% at long range, with parameters fitted to molecules."], "in_general": "CAM-B3LYP (Yanai et al., 2004) and LC-ωPBE (Vydrov and Scuseria, 2006) lack a crystal's screening. Spin–orbit coupling and zero-point motion are left out. Allowing for those, in our tests CAM-B3LYP's gaps were 1 to 3 eV too wide in semiconductors and main-group oxides, and LC-ωPBE's 4 to 5, reaching 5 and 7 with partly filled d shells. CAM-B3LYP was within about 1 eV in alkali halides and alkaline-earth fluorides. The DFT code gives the levels and the moments. Our own scripts find the band edges, taking levels between the k-mesh's points from a like hybrid of shorter range."}, "notes": ["The DFT code calculated the crystal as relaxed in r²SCAN+rVV10, with no atom moved, in CAM-B3LYP, which has 19% exact exchange at short range and 65% at long range, with parameters fitted to molecules."], "structure": {"cell": {"a": 6.045, "b": 3.772, "c": 14.409}, "sites": [["Cu", "4c", 0.2458, 0.25, 0.1736], ["Sb", "4c", 0.2738, 0.25, 0.9364], ["S", "4c", 0.1216, 0.25, 0.3224], ["S", "4c", 0.378, 0.25, 0.5986]], "relaxed_in": "r²SCAN+rVV10", "starting_structure": "a measured one from the Crystallography Open Database"}, "values": {"band_gap_by_CAM-B3LYP_in_eV": 4.2}, "notes_on_the_results": {"notes": ["Band gap (CAM-B3LYP): 4.20 eV, indirect, from the zone-boundary point k = (0, 0, 0.5) to a point near k = (0.49, 0.47, 0.47). The least direct gap is 4.23 eV, at a point near k = (0.13, 0, 0). r²SCAN+rVV10's own gap is 0.98 eV, from Γ to a point near k = (0.49, 0.47, 0.47), and its least direct gap is 1.04 eV. Here k is in the reciprocal axes of the conventional cell."]}, "run_times": {"this_calculation": ["CAM-B3LYP single point (16 atoms, 64 k-points): 2.2 min on 16 vCPUs (AMD EPYC).", "The DFT code, double-range-separated hybrid single point with band energies (16 atoms, 64 k-points, bands at 4 k-points): 3.9 min on 16 vCPUs (Intel Xeon).", "Together these used 99 vCPU-minutes."]}}